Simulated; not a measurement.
{"formula": "Nb4Mo3Re", "space_group": "Pmmm", "property": "plasma frequency and Fermi velocity", "method": {"name": "r²SCAN", "program": "The DFT code and BoltzTraP2 26.3.1", "known_error": "In our tests on 28 metals, its plasma frequencies missed the measured ones by 13% in the median and were mostly too high, most of all in the magnets Fe and FeSn, at 1.7 and 2.6 times the measured."}, "notes": ["BoltzTraP2 interpolated the bands from 4725 irreducible k-points. The sums over the Fermi surface are at 300 K, without spin–orbit coupling. The plasma frequency is Drude's, unscreened. All electrons are taken to have one mean free path λ, which isn't calculated. Correlations that make electrons heavier are left out."], "values": {"plasma_frequency_eV": 7.32, "rms_fermi_velocity_1e5_m_per_s": 8.2, "resistivity_times_mean_free_path_1e-16_ohm_m2": 7.9, "lowest_plasma_frequency_eV": 6.68, "highest_plasma_frequency_eV": 7.77, "resistivity_times_mean_free_path_along_best_axis_1e-16_ohm_m2": 7.02, "resistivity_times_mean_free_path_along_worst_axis_1e-16_ohm_m2": 9.51}, "structure": {"cell": {"a": 3.208, "b": 4.544, "c": 9.093}, "sites": [["Nb", "1a", 0, 0, 0], ["Nb", "1c", 0, 0, 0.5], ["Nb", "2r", 0, 0.5, 0.2523], ["Mo", "1f", 0.5, 0.5, 0], ["Mo", "2s", 0.5, 0, 0.2515], ["Re", "1h", 0.5, 0.5, 0.5]], "relaxed_in": "r²SCAN", "starting_structure": "a calculated one from the Alexandria database"}, "ground_state": {"method": "r²SCAN", "program": "dft", "energy_above_hull_meV_per_atom": 4, "magnetic_order": "none"}, "notes_on_the_results": {"notes": ["The plasma frequency is 7.77 eV along a, 7.46 along b and 6.68 along c, with a root mean square of 7.32. On their own k-mesh, these sums have 0.51 states per eV and atom at the Fermi level.", "The resistivity times λ is 7.02 × 10⁻¹⁶ Ω m² along a, 7.56 along b and 9.51 along c, with a harmonic mean of 7.90."]}, "run_times": {"this_property": ["r²SCAN single point with band energies (8 atoms, 324 k-points, bands at 112 k-points): 7 s on 4 vCPUs (AMD EPYC).", "r²SCAN single point with band energies, 12 runs (8 atoms, 324 k-points): from 6 s (bands at 320 k-points) to 23 s (bands at 1,181 k-points) on 16 vCPUs, summing to 2.3 min.", "BoltzTraP2, band interpolation and Boltzmann transport, 4 runs (8 atoms, 10 bands): from 9 s (112 irreducible k-points) to 26 s (1,740 irreducible k-points) on 4 vCPUs (AMD EPYC), summing to 61 s.", "BoltzTraP2, band interpolation and Boltzmann transport (8 atoms, 10 bands, 4,725 irreducible k-points): 85 s on 32 vCPUs (AMD EPYC).", "Together these used 87 vCPU-minutes."]}}